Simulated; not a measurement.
{"formula": "CaCu2F12", "space_group": "P-4m2", "property": "relaxed structure and formation energy", "method": {"name": "r²SCAN+rVV10", "program": "dft", "known_error": "On layered crystals in our tests, it missed measured formation enthalpies by 0.08 eV per atom and volumes by 1.9% on average; but in 131 F-rich crystals, r²SCAN+rVV10, mostly without a U, made every volume smaller than the measured one, by 6% on average. Its competing phases and elements may have used any of our builds. Put on one zero, their energies agreed within 0.13 meV per atom in nine of ten, but about one magnetic run in fifty ended in another state."}, "notes": ["A learned potential took the relaxation's first steps, and DFT finished it. No distortion of lower symmetry was looked for, except any that an order of spins or orbitals brings, so the crystal may be unstable against one.", "The hull is built from a list of measured and predicted phases of these elements, in the same method. Most of those were relaxed by a learned potential and then loosely by DFT, which in a few left the potential's cell as it was.", "In our tests the cohesive energies of 22 transition metals missed by 0.4 eV per atom on average, and a compound carries its elements' errors in proportion.", "A label such as F1 counts that element's sites, in the structure's order.", "The formation energy is relative to fcc Ca, fcc Cu and F₂ molecules.", "Our list of phases has no other structure of this formula, so none was compared.", "In our tests on oxides and fluorides of Cu or Ag that is beyond divalent, the gap in r²SCAN+rVV10 was typically 45 to 65% narrower than HSE06's, which may itself be too wide."], "caution": "Some of these results are doubtful; see the notes after them.", "structure": {"cell": {"a": 5.681, "c": 6.094}, "sites": [["Ca", "1a", 0, 0, 0], ["Cu", "2g", 0, 0.5, 0.2513], ["F", "2g", 0, 0.5, 0.5362], ["F", "2g", 0, 0.5, 0.9607], ["F", "8l", 0.211, 0.2721, 0.2427]], "relaxed_in": "r²SCAN+rVV10", "before_relaxation": {"source": "a guess, made by putting other elements into another crystal's structure, and relaxing or resizing it with learned potentials", "space_group": "P-4m2", "cell": {"a": 5.642, "c": 6.171}, "sites": [["Ca", "1a", 0, 0, 0], ["Cu", "2g", 0, 0.5, 0.2564], ["F", "2g", 0, 0.5, 0.5396], ["F", "2g", 0, 0.5, 0.9682], ["F", "8l", 0.2138, 0.2708, 0.2474]]}}, "values": {"formation_energy_eV_per_atom": -1.638, "energy_above_hull_meV_per_atom": 150, "cohesive_energy_eV_per_atom": 3.05, "band_gap_eV": 0.61, "gap_is_direct": true, "least_direct_gap_eV": 0.61, "density_g_per_cm3": 3.34, "volume_Å3_per_atom": 13.11, "magnetic_order": "none", "dimensions_of_bonding": 2, "is_polar": false, "nearest_neighbours_Å": {"Cu–F": 1.74, "Ca–F": 2.45}, "neighbours": {"Ca": "12 F (8 at 2.45 and 4 at 2.85 Å) [distorted CaF₁₂ cuboctahedron]", "Cu": "6 F (1 at 1.74 and 5 at 1.77 Å) [CuF₆ octahedron, angles 86 to 94°]", "F1": "1 Cu at 1.74 Å", "F2": "1 Cu at 1.77 Å and 2 Ca at 2.85 Å", "F3": "1 Cu at 1.77 Å and 1 Ca at 2.45 Å"}, "shortest_distances_of_other_pairs_Å": {"Ca–Cu": 3.23}, "lowest_mixture_of_other_formulas": [{"formula": "CuF3", "space_group": "R-3c", "share_of_atoms": 0.533, "formation_energy_eV_per_atom": -1.698, "structure_is_from": "our own calculations"}, {"formula": "F2", "space_group": "Cmce", "share_of_atoms": 0.267, "formation_energy_eV_per_atom": -0.092, "structure_is_from": "the Materials Project"}, {"formula": "CaF2", "space_group": "Fm-3m", "share_of_atoms": 0.2, "formation_energy_eV_per_atom": -4.289, "structure_is_from": "the Materials Project"}], "energy_above_that_mixture_meV_per_atom": 150}, "notes_on_the_results": {"notes": ["With a gap as narrow as this crystal's, r²SCAN+rVV10 can put the wrong valley lowest, as it does in Ge.", "Through its 12 F, Ca shares faces with 4 Cu, and corners with 4 Ca. Through its 6 F, Cu shares faces with 2 Ca.", "The strongest bonds, judged by their lengths, form layers, and the shortest contact between those is F–F at 2.59 Å.", "The relaxed crystal is itself among the listed phases, one built by analogy with a form of CaAu₂F₁₂.", "No moments survive from a start with parallel spins.", "The band gap is direct, at Γ."]}, "run_times": {"relaxation_and_ground_state": ["The learned potential PET-MAD, first guess at the structure, which DFT may not use (15 atoms): 19 s on 4 vCPUs (Intel Xeon).", "r²SCAN+rVV10 single point, 2 runs (15 atoms): 20 s (48 k-points, spin-polarised) and 21 s (256 k-points) on 4 vCPUs (AMD EPYC).", "r²SCAN+rVV10 relaxation, 2 runs (15 atoms): 9 s (192 k-points, 2 steps) and 11 s (5×5×5 k-mesh, 7 steps) on 16 vCPUs (AMD EPYC).", "r²SCAN+rVV10 single point with band energies (15 atoms, 108 k-points, bands at 88 k-points): 12 s on 16 vCPUs (AMD EPYC).", "r²SCAN+rVV10 single point with band energies (15 atoms, 108 k-points, bands at 28 k-points): 23 s on 4 vCPUs (AMD EPYC).", "Together these used 14 vCPU-minutes."]}}